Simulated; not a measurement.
{"formula": "La2GeI2", "space_group": "P-3m1", "property": "spin–orbit splittings at the band edges", "method": {"name": "r²SCAN with spin–orbit coupling", "program": "dft", "known_error": "In our tests on 11 semiconductors with no atom heavier than tellurium, r²SCAN's split-off energies were typically 5% under the measured ones (in Carrier and Wei, arXiv:cond-mat/0403409), while its gaps are usually too narrow, and its spin splittings have had only one test against measurement (Sakano et al., arXiv:1205.3005)."}, "notes": ["The bands, and so the gap, were made self-consistent with spin–orbit coupling, with no atom moved.", "The crystal has an inversion, which with time reversal keeps every level twofold, so no band's spins are split."], "caution": "The crystal's structure or ground state is in some doubt; see the notes after the results.", "structure": {"cell": {"a": 4.471, "c": 10.877}, "sites": [["La", "2d", "1/3", "2/3", 0.1544], ["Ge", "1a", 0, 0, 0], ["I", "2d", "1/3", "2/3", 0.6564]], "relaxed_in": "r²SCAN+rVV10", "starting_structure": "a measured one from the Crystallography Open Database"}, "values": {"r²SCAN_gap_without_the_coupling_eV": 0.57, "r²SCAN_gap_with_the_coupling_eV": 0.48, "valence_top_at": "Γ", "conduction_bottom_at": "M", "valence_spin_splitting_meV": 0, "valence_spin_splitting_coefficient_α_eV_Å": 0, "conduction_spin_splitting_meV": 0, "conduction_spin_splitting_coefficient_α_eV_Å": 0}, "ground_state": {"method": "r²SCAN+rVV10", "program": "dft", "energy_above_hull_meV_per_atom": 0, "magnetic_order": "none"}, "notes_on_the_results": {"notes": ["Without the coupling, neither edge is a threefold level that lies clear of the other bands, so no split-off energy is given.", "The remaining notes are on the crystal's structure and ground state.", "At its size, the gap in r²SCAN+rVV10 is typically 20 to 40% too narrow, by our tests, and can be under half the real one."]}, "run_times": {"this_property": ["r²SCAN single point, 2 runs (5 atoms): 5 s (75 k-points) and 8 s (243 k-points) on 4 vCPUs (AMD EPYC).", "r²SCAN single point with band energies, 2 runs (5 atoms, 144 k-points): 8 s (bands at 13 k-points) and 12 s (bands at 70 k-points) on 4 vCPUs (AMD EPYC).", "r²SCAN+SOC single point with band energies (5 atoms, 72 k-points, with a search for the band edges over many further k-points): 8 s on 16 vCPUs (AMD EPYC).", "Together these used 4.3 vCPU-minutes."]}}